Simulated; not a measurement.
{"material": "amorphous SiO₂/largely crystalline HfO₂ with an oxide layer of 50% Ga and 50% Sc", "family": "dipole layers between amorphous silica and largely crystalline hafnia", "design": {"dopant": "Ga", "codopant": "Sc", "share": 50}, "added_cations_1e14_per_cm2": {"Ga": 3.63, "Sc": 3.63}, "method": "Learned potentials made this structure. NEP89 quenched the two films, and PET-MAD relaxed them, and then, with every mass set to 25 u, melted the middle of the stack at 5000 K, held it at 3200 K for 4.5 ps, cooled it to 1400 K in 9 ps and then to 100 K, and relaxed it. r²SCAN at 500 eV (PAW, Γ point, dipole correction) then relaxed it for up to 12 steps, towards 0.12 eV/Å. Atoms tagged 0 stayed where the potentials put them, and those tagged 2 moved as one body. The undoped stacks' and crystalline oxides' values were calculated beforehand in the DFT code, with the same PAW files. A threshold shift is the vacuum step of a blank, which is the same stack with a layer of HfO₂, less this stack's.", "check_against_measurements": "This method missed its check: for six elements, differences between mean shifts were 0.32 V off, where 0.25 was allowed and predicting no change gives 0.44. That supports a large change's direction, and not its size. The other quantities are unchecked. No measured shift was compared for Ga. Measured with Sc alone, in other stacks: −0.05 V for a whole film of its oxide, with fixed charge taken out (Adachi et al., ECS Transactions 11(4), 157, 2007).", "limits": "There is no silicon channel, gate metal or fixed charge, and the layer was put at the interface by hand. The potentials have no explicit long-range electrostatics. PET-MAD's energies favour large dipoles more than r²SCAN's do, so it probably exaggerates differences between layers. The slab's free faces can set its gap. The melt's height is fixed by an assumed volume for each oxide, which the added thickness mostly repeats.", "note": "This is one small glass. Its step scatters from glass to glass by 0.6 to 1.2 V, depending on the layer, so only the mean of many is a prediction. A state's shares are as the DFT code divides it among the atoms, and another division would give other shares.", "zero_of_the_shifts": "The blank only adds HfO₂ to HfO₂, which should shift nothing, yet its vacuum step lies 0.26 ± 0.05 V from that of the stack with no layer, for an unknown cause. So the zero of these shifts is unsure by about that much, and those from the blank were mostly more negative than the measured ones. This layer's mean shift is negative from the blank and positive from the stack with no layer, so the calculation doesn't show which way it moves a threshold.", "threshold_shift_of_all_cells_V": {"mean": -0.052, "standard_error": 0.061, "cells": 126, "mean_from_the_stack_with_no_layer": 0.207}, "r2SCAN": {"vacuum_step_hafnia_less_silica_eV": -1.049, "slab_gap_eV": 4.129, "highest_filled_state_shares": {"Si": 0.0, "O": 0.95, "Hf": 0.05, "Ga": 0.0, "Sc": 0.0}, "lowest_empty_state_shares": {"Si": 0.03, "O": 0.51, "Hf": 0.12, "Ga": 0.13, "Sc": 0.21}, "threshold_shift_V": -0.973, "largest_force_left_eV_per_angstrom": 0.088, "dopants": {"Ga": {"effective_coordination_number": 4.15, "oxygen_bond_angstrom": 1.888, "share_of_its_oxygens_on_Si": 0.25, "share_of_its_oxygens_on_Hf": 0.69}, "Sc": {"effective_coordination_number": 4.59, "oxygen_bond_angstrom": 2.057, "share_of_its_oxygens_on_Si": 0.38, "share_of_its_oxygens_on_Hf": 0.56}}, "Si_O_Si_bridges": 43, "oxygens_on_one_Si": 10, "O_O_bonds": 0}, "structure_from_the_learned_potentials": {"cell_angstrom": [10.5, 10.5, 29.0], "elements": "Si O Si O Si O Si Si O O O Si O Si O O O Si O O O O Si O Si O O O O Si O O O O O O Si Si Si Si Si O O O O O Si O O O O O O O O O Si O O O Si Si O O O Si O Si O O Si Si O O Hf Hf O O Hf O Hf O O O O Hf Hf O Hf O Hf O O Hf O O O O O Hf O Hf O O O O Hf O O O O Hf O O Hf O O Hf Hf O O Hf O Hf Hf O Hf O O O Hf O O O Hf O O O O O O Hf Hf O O O Ga O Ga O O Sc Ga O O O Sc Ga Sc O O O O Sc", "tags": "01010000111111011111110110011001001011101000011110000010000101001101001012122112212112211222111221112121111122121111221112221212122122122212122211111111111111111111", "positions_angstrom": [[3.743, 9.258, 7.424], [3.796, 1.472, 10.975], [0.996, 9.025, 6.582], [4.76, 1.587, 16.235], [5.669, 6.847, 7.59], [3.729, 0.395, 7.638], [1.188, 6.043, 6.263], [9.689, 3.949, 6.032], [6.104, 7.758, 13.205], [2.362, 8.025, 12.492], [5.934, 4.935, 13.084], [8.74, 1.209, 9.482], [1.79, 7.144, 10.182], [1.392, 4.116, 11.008], [6.398, 7.084, 9.015], [4.267, 6.349, 11.417], [4.149, 2.344, 13.592], [5.479, 5.207, 11.522], [0.204, 4.7, 10.106], [9.012, 10.46, 10.507], [4.877, 3.815, 11.024], [8.859, 4.048, 12.531], [3.985, 4.706, 6.384], [9.293, 1.38, 12.718], [3.341, 2.422, 16.555], [5.349, 4.508, 5.459], [6.988, 3.467, 7.292], [8.921, 2.532, 10.397], [2.51, 0.209, 12.845], [10.188, 5.199, 8.697], [9.614, 4.097, 7.659], [0.672, 2.959, 11.872], [8.946, 6.193, 8.982], [3.477, 3.138, 6.623], [1.978, 5.302, 11.982], [4.702, 2.614, 8.705], [3.892, 1.07, 12.546], [7.641, 8.013, 12.778], [3.986, 2.837, 10.14], [4.295, 1.884, 7.32], [9.538, 2.764, 11.891], [2.595, 9.152, 6.275], [4.532, 5.652, 7.635], [8.241, 4.316, 5.326], [0.747, 9.041, 8.193], [2.523, 3.54, 10.004], [2.658, 6.719, 11.512], [7.977, 7.562, 11.205], [7.992, 9.614, 12.807], [8.18, 1.117, 6.288], [0.695, 7.567, 5.916], [9.844, 1.242, 8.298], [0.072, 10.287, 6.094], [0.232, 5.026, 5.446], [1.604, 9.719, 10.56], [2.716, 5.594, 5.859], [6.854, 4.629, 6.141], [5.634, 1.477, 6.508], [7.288, 1.22, 8.699], [5.221, 0.222, 12.885], [9.772, 1.103, 6.646], [9.242, 10.367, 12.133], [5.046, 8.304, 7.087], [3.22, 8.6, 8.817], [6.861, 5.35, 10.702], [7.635, 6.568, 9.95], [6.85, 6.189, 6.651], [1.743, 8.596, 9.415], [0.929, 5.877, 7.874], [10.278, 2.436, 5.848], [1.672, 9.51, 12.162], [7.044, 1.832, 7.203], [4.092, 8.247, 19.936], [2.993, 3.023, 21.661], [5.375, 1.291, 18.398], [1.744, 6.515, 23.247], [5.847, 4.77, 23.671], [8.298, 5.215, 17.79], [2.695, 10.113, 19.607], [0.597, 4.766, 23.674], [1.744, 3.017, 23.247], [9.437, 1.445, 20.026], [8.242, 3.017, 21.662], [6.394, 10.063, 18.019], [9.428, 4.751, 19.929], [9.656, 8.265, 22.143], [6.994, 3.018, 23.248], [3.313, 4.804, 19.868], [0.115, 1.398, 18.46], [0.6, 8.266, 23.668], [4.406, 8.269, 22.143], [5.521, 10.019, 21.858], [1.225, 10.134, 17.952], [7.285, 6.491, 16.357], [9.296, 10.166, 18.132], [0.599, 1.268, 23.67], [8.241, 6.52, 21.661], [9.302, 8.181, 19.874], [0.83, 6.409, 18.616], [2.536, 9.911, 16.256], [3.04, 4.771, 23.619], [7.695, 6.275, 19.625], [0.27, 6.514, 21.858], [7.137, 2.691, 14.648], [6.771, 8.26, 19.741], [1.517, 8.457, 19.768], [7.864, 9.975, 19.553], [5.976, 8.006, 16.102], [0.272, 3.018, 21.857], [2.991, 10.017, 21.66], [9.236, 2.817, 17.672], [9.657, 4.766, 22.144], [1.076, 3.354, 18.515], [3.887, 9.409, 14.985], [5.316, 8.309, 18.206], [8.578, 5.111, 15.23], [8.291, 1.271, 23.619], [1.743, 10.016, 23.244], [0.006, 8.435, 18.292], [1.666, 1.34, 19.818], [3.815, 9.945, 17.84], [9.657, 1.268, 22.144], [5.849, 1.268, 23.673], [6.993, 6.518, 23.246], [7.904, 3.099, 19.57], [3.041, 8.268, 23.618], [2.658, 6.686, 19.548], [3.041, 1.269, 23.612], [6.912, 1.288, 19.832], [8.288, 4.769, 23.616], [4.406, 4.769, 22.144], [6.772, 4.665, 20.128], [8.292, 8.268, 23.619], [8.241, 10.019, 21.662], [10.368, 4.794, 17.94], [5.52, 3.018, 21.859], [2.992, 6.518, 21.661], [5.85, 8.27, 23.67], [6.548, 2.888, 17.966], [0.268, 10.017, 21.858], [6.103, 4.938, 15.799], [4.409, 1.268, 22.142], [6.995, 10.018, 23.248], [5.52, 6.52, 21.856], [8.645, 7.319, 13.856], [3.446, 7.073, 17.679], [4.901, 7.975, 14.558], [6.295, 6.542, 18.11], [7.621, 4.326, 13.78], [3.214, 3.867, 15.901], [0.107, 9.573, 12.619], [10.088, 6.878, 15.172], [2.435, 6.567, 16.195], [1.322, 8.2, 16.019], [3.719, 6.461, 14.802], [2.12, 1.389, 16.191], [5.696, 1.285, 14.444], [2.593, 3.085, 19.676], [7.616, 3.524, 16.46], [9.177, 7.492, 16.815], [0.84, 5.539, 16.128], [3.609, 2.508, 18.167], [4.28, 0.977, 20.054], [4.526, 4.581, 14.655]]}, "structure_after_r2SCAN": {"cell_angstrom": [10.5, 10.5, 29.0], "elements": "Si O Si O Si O Si Si O O O Si O Si O O O Si O O O O Si O Si O O O O Si O O O O O O Si Si Si Si Si O O O O O Si O O O O O O O O O Si O O O Si Si O O O Si O Si O O Si Si O O Hf Hf O O Hf O Hf O O O O Hf Hf O Hf O Hf O O Hf O O O O O Hf O Hf O O O O Hf O O O O Hf O O Hf O O Hf Hf O O Hf O Hf Hf O Hf O O O Hf O O O Hf O O O O O O Hf Hf O O O Ga O Ga O O Sc Ga O O O Sc Ga Sc O O O O Sc", "tags": "01010000111111011111110110011001001011101000011110000010000101001101001012122112212112211222111221112121111122121111221112221212122122122212122211111111111111111111", "positions_angstrom": [[3.743, 9.258, 7.424], [3.711, 1.414, 10.913], [0.996, 9.025, 6.582], [4.617, 1.224, 16.099], [5.669, 6.847, 7.59], [3.729, 0.395, 7.638], [1.188, 6.043, 6.263], [9.689, 3.949, 6.032], [6.002, 7.67, 13.128], [2.345, 7.945, 12.446], [5.908, 4.83, 13.044], [8.733, 1.16, 9.48], [1.794, 7.088, 10.132], [1.372, 4.061, 10.976], [6.398, 7.084, 9.015], [4.248, 6.272, 11.363], [4.137, 2.208, 13.517], [5.461, 5.137, 11.49], [0.179, 4.666, 10.1], [8.963, 10.381, 10.482], [4.843, 3.735, 11.038], [8.878, 3.922, 12.555], [3.985, 4.706, 6.384], [9.328, 1.254, 12.696], [3.174, 2.034, 16.402], [5.349, 4.508, 5.459], [6.988, 3.467, 7.292], [8.929, 2.46, 10.409], [2.42, 0.142, 12.811], [10.188, 5.199, 8.697], [9.614, 4.097, 7.659], [0.689, 2.884, 11.841], [8.946, 6.193, 8.982], [3.477, 3.138, 6.623], [1.958, 5.241, 11.951], [4.702, 2.614, 8.705], [3.805, 0.964, 12.468], [7.555, 7.908, 12.77], [3.948, 2.794, 10.123], [4.295, 1.884, 7.32], [9.564, 2.653, 11.895], [2.595, 9.152, 6.275], [4.532, 5.652, 7.635], [8.241, 4.316, 5.326], [0.747, 9.041, 8.193], [2.502, 3.518, 9.953], [2.645, 6.649, 11.469], [7.954, 7.495, 11.205], [7.949, 9.512, 12.816], [8.18, 1.117, 6.288], [0.695, 7.567, 5.916], [9.844, 1.242, 8.298], [0.072, 10.287, 6.094], [0.232, 5.026, 5.446], [1.567, 9.66, 10.549], [2.716, 5.594, 5.859], [6.854, 4.629, 6.141], [5.634, 1.477, 6.508], [7.288, 1.22, 8.699], [5.093, 0.047, 12.76], [9.772, 1.103, 6.646], [9.202, 10.248, 12.109], [5.046, 8.304, 7.087], [3.22, 8.6, 8.817], [6.83, 5.285, 10.646], [7.62, 6.526, 9.939], [6.85, 6.189, 6.651], [1.738, 8.558, 9.401], [0.929, 5.877, 7.874], [10.278, 2.436, 5.848], [1.622, 9.412, 12.143], [7.044, 1.832, 7.203], [3.819, 7.804, 19.826], [2.685, 2.573, 21.551], [5.135, 0.86, 18.288], [1.436, 6.065, 23.137], [5.539, 4.319, 23.561], [8.063, 4.81, 17.678], [2.438, 9.685, 19.478], [0.29, 4.316, 23.564], [1.437, 2.567, 23.137], [9.158, 1.012, 19.915], [7.934, 2.566, 21.552], [6.144, 9.63, 17.918], [9.137, 4.301, 19.822], [9.348, 7.815, 22.033], [6.686, 2.567, 23.138], [3.063, 4.357, 19.761], [-0.151, 0.973, 18.363], [0.292, 7.816, 23.558], [4.099, 7.819, 22.033], [5.213, 9.569, 21.748], [0.969, 9.724, 17.795], [7.091, 6.138, 16.265], [9.038, 9.736, 18.058], [0.291, 0.818, 23.56], [7.933, 6.07, 21.551], [9.026, 7.755, 19.783], [0.565, 5.959, 18.571], [2.311, 9.513, 16.121], [2.732, 4.321, 23.51], [7.42, 5.817, 19.524], [-0.038, 6.064, 21.748], [7.038, 2.412, 14.499], [6.492, 7.824, 19.655], [1.264, 8.034, 19.648], [7.584, 9.534, 19.457], [5.75, 7.619, 16.008], [-0.036, 2.568, 21.747], [2.683, 9.566, 21.55], [9.01, 2.409, 17.556], [9.349, 4.315, 22.034], [0.831, 2.934, 18.41], [3.672, 9.042, 14.859], [5.064, 7.877, 18.114], [8.436, 4.835, 15.162], [7.983, 0.821, 23.509], [1.435, 9.566, 23.135], [-0.253, 8.018, 18.225], [1.395, 0.903, 19.698], [3.574, 9.517, 17.71], [9.349, 0.818, 22.034], [5.541, 0.817, 23.563], [6.685, 6.068, 23.136], [7.646, 2.656, 19.468], [2.733, 7.817, 23.508], [2.401, 6.236, 19.434], [2.733, 0.819, 23.503], [6.628, 0.855, 19.738], [7.98, 4.318, 23.506], [4.099, 4.319, 22.034], [6.485, 4.211, 19.99], [7.984, 7.818, 23.51], [7.933, 9.569, 21.552], [10.135, 4.377, 17.815], [5.212, 2.568, 21.749], [2.684, 6.068, 21.551], [5.542, 7.82, 23.56], [6.34, 2.437, 17.836], [-0.04, 9.566, 21.748], [5.944, 4.566, 15.698], [4.101, 0.817, 22.032], [6.687, 9.568, 23.138], [5.212, 6.07, 21.746], [8.499, 7.148, 13.846], [3.206, 6.628, 17.57], [4.725, 7.639, 14.445], [6.066, 6.134, 17.988], [7.524, 4.079, 13.7], [3.083, 3.507, 15.798], [0.052, 9.422, 12.575], [9.927, 6.52, 15.111], [2.264, 6.14, 16.04], [1.143, 7.762, 15.834], [3.57, 6.088, 14.657], [1.981, 0.995, 15.993], [5.645, 0.98, 14.357], [2.345, 2.641, 19.548], [7.41, 3.169, 16.38], [8.99, 7.094, 16.757], [0.662, 5.127, 16.057], [3.373, 2.069, 18.03], [4.003, 0.543, 19.934], [4.39, 4.198, 14.516]]}, "run_times": ["melt and quench of 2 cells with the learned potential PET-MAD, 64 runs (164 atoms): 2,582 to 6,351 s each on 4 vCPUs (AMD EPYC, Intel Xeon).", "r²SCAN relaxation, 127 runs (164 atoms): 113 to 1,102 s each on 16 vCPUs (AMD EPYC, Intel Xeon).", "HSE06 single point, 4 runs (164 atoms): 692 to 893 s each on 16 vCPUs (AMD EPYC, Intel Xeon)."]}